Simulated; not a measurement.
{"formula": "In5BrCl4", "space_group": "I4/m", "property": "spin–orbit splittings at the band edges", "method": {"name": "r²SCAN with spin–orbit coupling", "program": "dft", "known_error": "In our tests on 11 semiconductors with no atom heavier than tellurium, r²SCAN's split-off energies were typically 5% under the measured ones (in Carrier and Wei, arXiv:cond-mat/0403409), while its gaps are usually too narrow, and its spin splittings have had only one test against measurement (Sakano et al., arXiv:1205.3005)."}, "notes": ["The bands, and so the gap, were made self-consistent with spin–orbit coupling, with no atom moved.", "The crystal has an inversion, which with time reversal keeps every level twofold, so no band's spins are split.", "Coordinates of k are in the reciprocal axes of the conventional cell.", "The remaining notes are on the crystal's structure and ground state.", "The gap of a halide in r²SCAN+rVV10 is typically 25 to 35% too narrow, by our tests."], "structure": {"cell": {"a": 10.121, "c": 6.221}, "sites": [["In", "2a", 0, 0, 0], ["In", "8h", 0.1807, 0.4014, 0], ["Br", "2b", 0, 0, 0.5], ["Cl", "8h", 0.1381, 0.7276, 0]], "relaxed_in": "r²SCAN+rVV10", "starting_structure": "a calculated one from the Alexandria database"}, "values": {"r²SCAN_gap_without_the_coupling_eV": 1.4, "r²SCAN_gap_with_the_coupling_eV": 1.38, "valence_top_at": "zone-boundary point k = (0.5, 0, 0.5)", "conduction_bottom_at": "zone-boundary point k = (0.5, 0, 0.5)", "valence_spin_splitting_meV": 0, "valence_spin_splitting_coefficient_α_eV_Å": 0, "conduction_spin_splitting_meV": 0, "conduction_spin_splitting_coefficient_α_eV_Å": 0}, "ground_state": {"method": "r²SCAN+rVV10", "program": "dft", "energy_above_hull_meV_per_atom": 85, "magnetic_order": "none"}, "notes_on_the_results": {"notes": ["Without the coupling, neither edge is a threefold level that lies clear of the other bands, so no split-off energy is given."]}, "run_times": {"this_property": ["r²SCAN single point, 2 runs (10 atoms): 7 s (32 k-points) and 14 s (160 k-points) on 4 vCPUs (Intel Xeon).", "r²SCAN single point with band energies, 2 runs (10 atoms, 32 k-points): 13 s (bands at 37 k-points) and 15 s (bands at 38 k-points) on 4 vCPUs (Intel Xeon).", "r²SCAN+SOC single point with band energies (10 atoms, 32 k-points, with a search for the band edges over many further k-points): 9 s on 16 vCPUs (Intel Xeon).", "Together these used 5.7 vCPU-minutes."]}}